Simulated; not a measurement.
{"formula": "InHfTaO6", "space_group": "P-31c", "property": "phonon spectrum", "method": {"name": "harmonic phonons by finite displacements in r²SCAN", "program": "The DFT code for the forces and phonopy 4.13 for the interpolation, with our own scripts for the force constants and sums", "known_error": "In our tests of r²SCAN on insulators without moments, the highest optical frequency at Γ, without any longitudinal shift, was typically 1.3% from the measured one (91 crystals) and the entropy at 298 K 1.2% (62), with nine in ten within about 6 and 4%, but one soft polar mode was 30% too low."}, "notes": ["The force constants are from frozen waves at 4 distinct wavevectors, on a superlattice that is at least 10 Å across.", "The LO–TO splitting is from Born charges and ε∞ found by perturbation theory with r²SCAN.", "The sums over the modes are given whether or not the crystal survives to each temperature, and leave out anharmonicity and thermal expansion.", "An instability between the calculated wavevectors could be missed, as could a weak one to a uniform strain.", "The Debye temperature is that of a Debye spectrum with the same mean frequency, and can lie far from the usual one, which rests on the sound waves.", "The dispersion's lines are in the reciprocal axes of the conventional cell, and run from Γ up to the wave that doubles the primitive cell. A point with * is interpolated, which is least sure for the lowest branches, and can make a real mode imaginary. At ζ = 0 the longitudinal modes have their shift for that direction.", "The values leave out spin–orbit coupling.", "The remaining notes are on the crystal's structure and ground state.", "In a wide-gap oxide of Ti, V, Nb, Ta, Mo or W, the gap in r²SCAN is typically 0 to 15% below the measured edge of absorption, by our tests."], "values": {"has_imaginary_modes": false, "highest_frequency_cm-1": 752, "optical_frequencies_at_gamma_cm-1": [52, 71, 86, 86, 125, 137, 137, 155, 177, 177, 190, 207, 207, 224, 224, 250, 250, 264, 264, 266, 266, 271, 292, 292, 328, 372, 403, 420, 420, 423, 443, 449, 449, 478, 483, 483, 500, 500, 519, 519, 564, 564, 566, 566, 605, 605, 648, 653, 689, 742, 746], "frequencies_at_zone_boundary_cm-1": {"A": [53, 53, 53, 53, 62, 62, 84, 84, 162, 162, 162, 162, 199, 199, 217, 217, 217, 217, 257, 257, 257, 257, 276, 276, 276, 276, 301, 301, 392, 392, 435, 435, 436, 436, 436, 436, 490, 490, 490, 490, 535, 535, 535, 535, 594, 594, 594, 594, 651, 651, 685, 685, 744, 744], "M": [62, 73, 73, 79, 95, 108, 113, 123, 127, 148, 149, 155, 170, 191, 198, 214, 223, 231, 236, 253, 264, 273, 278, 280, 307, 321, 324, 344, 389, 394, 408, 431, 437, 442, 446, 459, 473, 481, 496, 502, 521, 527, 530, 538, 553, 578, 597, 598, 665, 672, 684, 688, 743, 749], "L": [72, 72, 76, 76, 91, 91, 134, 134, 140, 140, 141, 141, 178, 178, 204, 204, 227, 227, 247, 247, 262, 262, 288, 288, 315, 315, 329, 329, 398, 398, 418, 418, 436, 436, 459, 459, 473, 473, 493, 493, 520, 520, 549, 549, 566, 566, 590, 590, 668, 668, 686, 686, 746, 746]}, "dispersion_cm-1": {"(ζ, 0, 0)": {"ζ = 0": [0, 0, 0, 52, 71, 86, 86, 125, 137, 138, 155, 177, 178, 190, 207, 208, 224, 224, 250, 260, 264, 264, 266, 271, 292, 292, 328, 363, 372, 403, 420, 423, 443, 449, 449, 478, 483, 483, 498, 500, 519, 519, 554, 564, 564, 566, 602, 605, 648, 653, 689, 703, 742, 746], "ζ = 1/4*": [50, 55, 69, 77, 84, 96, 101, 112, 140, 147, 149, 158, 161, 183, 208, 209, 224, 226, 250, 254, 256, 272, 281, 286, 304, 320, 321, 358, 387, 395, 403, 423, 441, 452, 453, 457, 474, 488, 492, 500, 521, 521, 544, 545, 561, 585, 587, 590, 658, 667, 694, 696, 740, 750], "ζ = 1/2": [62, 73, 73, 79, 95, 108, 113, 123, 127, 148, 149, 155, 170, 191, 198, 214, 223, 231, 236, 253, 264, 273, 278, 280, 307, 321, 324, 344, 389, 394, 408, 431, 437, 442, 446, 459, 473, 481, 496, 502, 521, 527, 530, 538, 553, 578, 597, 598, 665, 672, 684, 688, 743, 749]}, "(ζ, ζ, 0)": {"ζ = 0": [0, 0, 0, 52, 71, 86, 86, 125, 137, 138, 155, 177, 178, 190, 207, 208, 224, 224, 250, 260, 264, 264, 266, 271, 292, 292, 328, 363, 372, 403, 420, 423, 443, 449, 449, 478, 483, 483, 498, 500, 519, 519, 554, 564, 564, 566, 602, 605, 648, 653, 689, 703, 742, 746], "ζ = 1/3*": [70, 74, 80, 80, 100, 100, 114, 114, 134, 147, 157, 157, 183, 183, 206, 206, 222, 226, 255, 255, 268, 282, 282, 282, 315, 315, 333, 333, 380, 392, 410, 417, 437, 437, 461, 461, 470, 482, 483, 483, 502, 502, 532, 565, 565, 588, 596, 596, 672, 672, 680, 684, 748, 748], "ζ = 1/2": [62, 73, 73, 79, 95, 108, 113, 123, 127, 148, 149, 155, 170, 191, 198, 214, 223, 231, 236, 253, 264, 273, 278, 280, 307, 321, 324, 344, 389, 394, 408, 431, 437, 442, 446, 459, 473, 481, 496, 502, 521, 527, 530, 538, 553, 578, 597, 598, 665, 672, 684, 688, 743, 749]}, "(0, 0, ζ)": {"ζ = 0": [0, 0, 0, 52, 71, 86, 86, 125, 137, 137, 177, 177, 190, 202, 207, 207, 224, 224, 250, 250, 264, 264, 266, 266, 282, 292, 292, 328, 372, 403, 420, 420, 423, 447, 449, 449, 483, 483, 500, 500, 519, 519, 564, 564, 566, 566, 605, 605, 648, 653, 681, 689, 742, 746], "ζ = 1/4*": [28, 28, 44, 55, 69, 75, 75, 113, 146, 146, 173, 173, 194, 202, 210, 210, 223, 223, 252, 252, 261, 261, 269, 269, 287, 287, 287, 318, 380, 400, 425, 425, 427, 444, 446, 446, 485, 485, 497, 497, 524, 524, 549, 549, 581, 581, 602, 602, 649, 653, 682, 688, 743, 745], "ζ = 1/2": [53, 53, 53, 53, 62, 62, 84, 84, 162, 162, 162, 162, 199, 199, 217, 217, 217, 217, 257, 257, 257, 257, 276, 276, 276, 276, 301, 301, 392, 392, 435, 435, 436, 436, 436, 436, 490, 490, 490, 490, 535, 535, 535, 535, 594, 594, 594, 594, 651, 651, 685, 685, 744, 744]}}, "density_of_states": {"bin_width_cm-1": 40, "percent_of_modes": [0, 7, 6, 8, 4, 8, 8, 6, 4, 4, 6, 7, 7, 6, 7, 0, 4, 4, 4]}, "mean_frequency_cm-1": 359, "mean_frequency_by_element_cm-1": {"In": 158, "Hf": 157, "Ta": 178, "O": 456}, "debye_temperature_of_the_mean_frequency_K": 689, "widest_gap_cm-1": 43, "branch_groups": [{"branches": 28, "range_cm-1": [0, 364], "kinetic_energy_percent": {"O": 38, "In": 21, "Hf": 20, "Ta": 20}}, {"branches": 20, "range_cm-1": [372, 605], "kinetic_energy_percent": {"O": 97}}, {"branches": 4, "range_cm-1": [648, 703], "kinetic_energy_percent": {"O": 97}}, {"branches": 2, "range_cm-1": [740, 752], "kinetic_energy_percent": {"O": 99}}], "zero_point_energy_meV_per_atom": 66.8, "vibrational_free_energy_meV_per_atom": {"50 K": 67, "100 K": 65, "200 K": 55, "298 K": 39, "600 K": -49, "1000 K": -219}, "vibrational_entropy_J_per_K_mol_atoms": {"50 K": 1.6, "100 K": 5.2, "200 K": 13.0, "298 K": 19.8, "600 K": 34.7, "1000 K": 46.8}, "isochoric_heat_capacity_J_per_K_mol_atoms": {"50 K": 3.2, "100 K": 7.8, "200 K": 14.9, "298 K": 19.0, "600 K": 23.1, "1000 K": 24.2}, "isochoric_specific_heat_at_298_K_J_per_g_K": 0.299, "mean_on_site_force_constant_N_per_m": {"In": 198, "Hf": 381, "Ta": 496, "O": 220}, "rms_displacement_along_one_axis_at_298_K_Å": {"In": 0.064, "Hf": 0.067, "Ta": 0.061, "O": 0.074}, "rms_displacement_along_one_axis_at_0_K_Å": {"In": 0.033, "Hf": 0.029, "Ta": 0.028, "O": 0.053}, "rms_displacement_by_axis_at_298_K_Å": {"In": {"c": 0.063, "perpendicular to c": 0.065}, "Hf": {"c": 0.081, "perpendicular to c": 0.059}, "Ta": {"c": 0.069, "perpendicular to c": 0.057}, "O": {"c": 0.076, "perpendicular to c": 0.073}}}, "structure": {"cell": {"a": 5.307, "c": 9.105}, "sites": [["In", "2b", 0, 0, 0], ["Hf", "2c", "1/3", "2/3", 0.25], ["Ta", "2d", "2/3", "1/3", 0.25], ["O", "12i", 0.013, 0.3541, 0.6331]], "relaxed_in": "r²SCAN", "starting_structure": "a calculated one from the Alexandria database"}, "ground_state": {"method": "r²SCAN", "program": "dft", "energy_above_hull_meV_per_atom": 98, "magnetic_order": "none"}, "notes_on_the_results": {"notes": ["The optical frequencies at Γ are without the shift of the longitudinal modes, which takes none above the highest.", "The zone's boundary is listed only where a wave doubles the cell. The softest mode there has 34% of its kinetic energy on Hf, 33% on Ta, 17% on In and 16% on O, and moves the atoms mostly perpendicular to c."]}, "run_times": {"this_property": ["r²SCAN single point (18 atoms, 96 k-points): 16 s on 4 vCPUs (AMD EPYC).", "r²SCAN single point, 47 runs: from 7 s (18 atoms, 96 k-points) to 33 s (36 atoms, 48 k-points) on 16 vCPUs, summing to 17 min.", "r²SCAN DFPT permittivity and Born charges with their ground state (18 atoms, 48 k-points, further k-points of its own for the field's response): 14 s on 16 vCPUs (AMD EPYC).", "phonopy, phonon spectrum and thermal properties from given force constants (18 atoms): 11 s on 4 vCPUs (Intel Xeon).", "phonopy, phonon density of states from given force constants (18 atoms): 5 s on 4 vCPUs (Intel Xeon).", "phonopy, phonon dispersion from given force constants (18 atoms): 2 s on 4 vCPUs (Intel Xeon).", "Together these used 4.8 vCPU-hours."]}}